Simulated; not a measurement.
{"formula": "Hf2RhIn", "space_group": "P4/mmm", "property": "orbital make-up of the electronic states", "method": {"name": "r²SCAN, with Löwdin's projections of the states", "program": "our DFT code", "known_error": "In our tests on 61 crystals, our DFT code and VASP agreed within 0.05 eV on a centre and 1 point on a share nine times in ten, but another choice of orbitals often changes a share by 10 to 60% of itself, and typically moves a centre by 0.1 eV, or by 0.3 for an early metal's d and 0.7 for a metal's p."}, "notes": ["Our DFT code projects the states on free atoms' orbitals, made orthogonal by Löwdin's method, and our own script averages over energy, so counts and shares are approximate.", "A shell's centre is the mean energy of the middle 80% of its filled states, over all its element's atoms, and its marks are the means around their 10% and 90% points. Its count includes its share of the bonds, so a formally empty shell has one too.", "Energies are from the Fermi level, and states are counted down to −12 eV, or −17 for Hf 5d, In 5s and In 5p. A shell may have gaps between its marks, so its centre is a mean and needn't be a level. Weight in a distant band can pull a mark far out, and the centre too.", "Densities of states are of both spins, and are converged to about 5%, except beside narrow peaks and in dips. Those at the Fermi level are averaged over about 0.1 eV, so beside a steep edge they take in its tail.", "The rest of the states lies in shells that aren't named, such as most elements' outer s, or in no orbital, as between the atoms. Most metals' empty p shells aren't projected on, so their neighbours' counts and shares take in part of that weight.", "These states are calculated without spin–orbit coupling, which would split Hf 5d and In 5p."], "caution": "The crystal's structure or ground state is in some doubt; see the notes after the results.", "values": {"filled_shells": {"Hf 5d": {"electrons_per_atom": 3.0, "centre_eV": -2.32, "lower_mark_eV": -4.9, "upper_mark_eV": -0.3}, "Rh 4d": {"electrons_per_atom": 8.2, "centre_eV": -3.26, "lower_mark_eV": -4.5, "upper_mark_eV": -1.7}, "In 5s": {"electrons_per_atom": 1.0, "centre_eV": -6.21, "lower_mark_eV": -8.9, "upper_mark_eV": -2.7}, "In 5p": {"electrons_per_atom": 2.4, "centre_eV": -3.04, "lower_mark_eV": -7.1, "upper_mark_eV": -0.8}}, "states_at_the_fermi_level_per_eV_per_atom": 0.67, "mean_states_per_eV_per_atom_in_ranges_from_the_fermi_level": {"−1.5 to 0 eV": 0.63, "−0.3 to 0 eV": 0.81, "0 to 0.3 eV": 0.63, "0 to 1.5 eV": 0.71}, "shares_at_the_fermi_level_percent": {"Hf 5d": 67, "Rh 4d": 18, "In 5p": 7, "In 5s": 1, "the rest": 8}, "states_at_the_fermi_level_per_eV_per_atom_of_its_element": {"Hf 5d": 0.9, "Rh 4d": 0.47, "In 5s": 0.028, "In 5p": 0.18}}, "structure": {"cell": {"a": 3.057, "c": 8.271}, "sites": [["Hf", "2g", 0, 0, 0.2179], ["Rh", "1c", 0.5, 0.5, 0], ["In", "1d", 0.5, 0.5, 0.5]], "relaxed_in": "r²SCAN", "starting_structure": "a calculated one from the Alexandria database"}, "ground_state": {"method": "r²SCAN", "program": "our DFT code", "energy_above_hull_meV_per_atom": 104, "magnetic_order": "antiferromagnetic"}, "notes_on_the_results": {"notes": ["Within 1.5 eV of the Fermi level the density of states, per eV and atom and averaged over about 0.1 eV, is highest (0.90) at −0.35 eV. Within 1.5 eV of the Fermi level it is lowest (0.41) at −0.90 eV.", "The remaining notes are on the crystal's structure and ground state.", "DFT often gives a metal weak moments that the real one lacks, so this one's may not be real."]}, "run_times": {"this_property": ["Our DFT code, r²SCAN single point with density of states (8 atoms, 432 k-points, 1,764-point k-mesh for the density of states, spin-polarised): 52 s on 16 vCPUs (Intel Xeon)."]}}